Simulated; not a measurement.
{"formula": "Sc4MgC2S", "space_group": "P-6m2", "property": "magnetic ground state among collinear orders", "method": {"name": "r²SCAN", "program": "dft", "known_error": "On metals with no moment on V to Ni or in an f shell in our tests, it told rightly whether a magnet has a net moment or is an antiferromagnet in 4 of 7, gave moments to 7 of 18 that have no magnetic order, and made weak magnets' moments several times too large. Its competing phases and elements may have used any of our builds. Put on one zero, their energies agreed within 0.13 meV per atom in nine of ten, but about one magnetic run in fifty ended in another state."}, "notes": ["The moments are spins alone, and a site's is that within a sphere whose radius is about 0.4 of its atom's shortest bond.", "A label such as Sc2 counts that element's sites, in the structure's order.", "The polarisation is averaged over about 0.1 eV."], "caution": "Some of these results are doubtful; see the notes after them.", "values": {"magnetic_order": "ferromagnetic", "kind_of_order_is_decided_in_this_method": false, "net_moment_μB_per_formula_unit": 0.71, "magnetisation_T": 0.059, "site_moments_μB": {"Sc2": 0.08, "Mg": 0.08}, "spin_polarisation_at_fermi_level_percent": 0, "list_of_orders": [{"order": "parallel spins", "energy_meV_per_magnetic_atom": 0}, {"order": "no moments", "energy_meV_per_magnetic_atom": 22}]}, "structure": {"cell": {"a": 3.394, "c": 14.081}, "sites": [["Sc", "2g", 0, 0, 0.3753], ["Sc", "2h", "1/3", "2/3", 0.2027], ["Mg", "1a", 0, 0, 0], ["C", "2i", "2/3", "1/3", 0.2856], ["S", "1d", "1/3", "2/3", 0.5]], "relaxed_in": "r²SCAN", "starting_structure": "a calculated one from the Open Quantum Materials Database"}, "ground_state": {"method": "r²SCAN", "program": "dft", "energy_above_hull_meV_per_atom": 23}, "notes_on_the_results": {"notes": ["By their coarse meshes of k-points, the list's energies can be several meV off.", "The magnetic order is undecided, since no order with opposed spins was tried. The values are for parallel spins. DFT often gives a metal weak moments that the real one lacks, so this one's may not be real.", "This is the lowest state found from two collinear starts. The list's distances and energies, per magnetic atom, are from rougher runs with fewer k-points, on the structure relaxed from parallel spins. With the two compared states relaxed and with the full k-points, the best other state lies 15.8 meV per magnetic atom higher. Most of the moment lies outside the spheres of the atoms that count as magnetic, so these energies aren't couplings between those atoms' spins. The atoms that count as magnetic here are half of the Sc."]}}